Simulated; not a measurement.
{"formula": "AgAlO2", "space_group": "P6_3/mmc", "property": "point defect", "of": {"defect": "Sr on Ag's site"}, "method": {"name": "r²SCAN supercell at one k-point, searched from several starting structures in PBEsol, corrected for its size, and set against HSE06's band edges", "program": "VASP 6.6.1, with our DFT code for the band edges and the permittivity, and pydefect 0.10.1 for the correction", "known_error": "Twenty donors' levels were 0.15 eV from measured ones on average, but the seven deeper than 0.1 eV were 0.4 off and the worst 1.4; formation energies were 0.5 eV off for Schottky and Frenkel pairs, nearly all in halides, and a like calculation of neutral oxygen vacancies was 0.8 eV off."}, "notes": ["Charges from +1 to −1 were calculated, in a supercell of 96 atoms whose images lie 10.0 Å apart. There, at one mean-value k-point, away from Γ, VASP relaxed seven defect structures with PBEsol, and then, with r²SCAN, the best at each charge that the defect held. A relaxation stops, often at its first step in the second functional, once it is predicted to gain under 4 meV more in the first or 8 meV in the second, and that gain is counted. One that runs out of steps may have up to 50 meV left. The size correction (after Kumagai and Oba) uses a static permittivity of 8.1 to 11.0 by axis.", "The remaining notes are on the crystal's structure and ground state.", "r²SCAN puts Cu's and Ag's filled d levels too high, so such a compound's gap is typically 0.8 to 1.5 eV too narrow, and can close."], "caution": "Some of these results are doubtful; see the notes after them.", "structure": {"cell": {"a": 2.88, "c": 12.26}, "sites": [["Ag", "2c", "1/3", "2/3", 0.25], ["Al", "2a", 0, 0, 0], ["O", "4f", "1/3", "2/3", 0.0779]], "relaxed_in": "r²SCAN", "starting_structure": "a measured one from the Crystallography Open Database"}, "values": {"host_band_gap_eV": 2.84, "stable_charges": [1, 0], "further_charges_may_be_stable": true, "transition_levels": [{"charges": "+1/0", "above_valence_band_eV": 2.77, "below_conduction_band_eV": 0.07, "kind": "shallow donor"}], "formation_energy_with_fermi_level_at_valence_band_top_eV": {"+1": 2.25, "0": 5.02}, "formation_energy_with_fermi_level_in_mid_gap_eV": 3.67, "growth_for_these_energies": {"chemical_potentials_from_elements_at_0_K_eV": {"Sr": -6.12, "Ag": 0.0}, "in_equilibrium_with": ["elemental Ag", "solid Al₂O₃ from the Materials Project", "solid SrAl₁₂O₁₉ from the Materials Project"]}}, "ground_state": {"method": "r²SCAN", "program": "our DFT code", "energy_above_hull_meV_per_atom": 0, "magnetic_order": "none"}, "notes_on_the_results": {"notes": ["Aligned by the mean electrostatic potential, HSE06's valence-band top lies 0.72 eV below r²SCAN's, and its conduction-band bottom 0.23 eV above r²SCAN's, whose gap is 1.90 eV with the supercell's settings. Unless it is said below, a deep level stays put while those edges move, so its depth changes by that edge's shift.", "The level (+1/0) is shallow: no deeper state of its electron was found by a search that began in PBEsol, and a hydrogen-like model with a calculated band mass of 0.52 free-electron masses binds it by roughly 0.072 eV.", "At a charge of +1, it has 2 O at 2.26 Å, where Ag had 2 O at 2.11 Å.", "By these energies the crystal can't form from O₂ at 1000 K and 1 bar (−1.10 eV for O), so the growth that needs the least of that gas is taken, whether or not it is the best.", "At a charge of −1 the extra electrons spread widely from each of the search's usual starting structures that settled in PBEsol, whose conduction band lies too low. So three distorted starting structures were relaxed again at a k-point where that band lies 0.59 eV higher. None gave a settled structure with those electrons localised in the gap. A DX centre isn't ruled out.", "Only the nearest neighbours are listed, so longer bonds may be left out. HSE06 often makes so wide a gap too narrow, by a few tenths of an eV or, in the widest, by over 2 eV, so levels may lie further from one edge or both than is given, and one just inside the true gap may be missed. The edges' error also passes into the formation energies of charged states, and of those with a shallow or localised carrier."]}, "run_times": {"this_property": ["Our DFT code, r²SCAN single point (8 atoms, 128 k-points): 5 s on 4 vCPUs (AMD EPYC).", "Our DFT code, HSE06 single point with band energies (8 atoms, 128 k-points, bands at 2 k-points): 14 s on 16 vCPUs (AMD EPYC).", "Our DFT code, r²SCAN single point with band energies (8 atoms, 300 k-points, bands at 4 k-points): 5 s on 4 vCPUs (AMD EPYC).", "Our DFT code, r²SCAN DFPT Γ-point phonons, permittivity and Born charges with their ground state (8 atoms, 300 k-points, further k-points of its own for the field's response): 13 s on 16 vCPUs (AMD EPYC).", "pydefect, finite-size charge corrections, 6 runs: 2 to 3 s each on 4 vCPUs (AMD EPYC), summing to 14 s.", "Its runs, timed or not, include those on the perfect crystal, and any on an element, but not those behind its hull of competing phases."]}}